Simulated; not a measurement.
{"series": "elimination from an adsorbed fragment, as the top layers change (reaction: SnH₂* → Sn* + H₂(g); crystal: Si; face: (001)-2×1; cover of the other sites: none; site: neighbouring atoms of two dimers in one row, bridged)", "what_changes": "the top layers", "about": "These values are gathered from the members' own records, and the series may have further members that aren't given here. A pair of members is compared in the methods that have both. The methods disagree on it if two put it in opposite orders, each by more than any stated margin, and it's otherwise too close to tell if one is within that margin. Signs are counted likewise. A percentage is null where the mean size is within the margin. Agreement between methods doesn't show that they're right.", "quantities": [{"quantity": "the reaction energy, in eV", "methods_and_checks": ["Plane-wave PAW DFT on slabs in the DFT code, with no zero-point terms. A learned potential proposed the structures, r²SCAN+rVV10 converged them, and any other method is a single point on those. This sort of step hasn't been checked against measurements. Where 17 of our saddles' energies from the gas were set against experiments, mostly for small molecules on silicon and metals, r²SCAN+rVV10 was off by 0.38 eV on average (70% of their mean size), and too low in 16. On the same structures the error was 0.30 eV (55%) in rev-vdW-DF2, 0.28 eV (51%) in RPBE. RPBE has no dispersion term, so can put a state that dispersion binds, as it does a large adsorbed molecule, far too high. The methods' agreement is therefore also counted without it."], "members": [{"member": "the crystal's own, bridging neighbouring atoms of two dimers in one row (Si and Si)", "note": "Its own record lists a doubt. In RPBE another of its products lies lower. In its lowest product a fragment is also bonded to a further atom of the surface, and other members may have missed such a form.", "r²SCAN+rVV10": 0.16, "HSE06-D3(BJ)": 0.17, "rev-vdW-DF2": -0.05, "RPBE": -0.07}, {"member": "with its top layer of Ge, bridging neighbouring atoms of two dimers in one row (Ge and Ge)", "note": "Its own record lists a doubt. ", "r²SCAN+rVV10": -0.21, "HSE06-D3(BJ)": -0.23, "rev-vdW-DF2": -0.43, "RPBE": -0.47}], "agreement": {"margin": 0.03, "all methods but RPBE": {"on_each_member's_sign": {"agree": 1, "disagree": 1}, "on_each_pair's_order": {"agree": 1, "disagree": 0}}, "all methods": {"on_each_member's_sign": {"agree": 1, "disagree": 1}, "on_each_pair's_order": {"agree": 1, "disagree": 0}}, "HSE06-D3(BJ) against r²SCAN+rVV10": {"on_each_member's_sign": {"agree": 2, "disagree": 0}, "on_each_pair's_order": {"agree": 1, "disagree": 0}, "mean_difference": -0.005, "mean_absolute_difference_as_percent_of_the_mean_size": 8.1, "mean_absolute_difference_in_changes_between_members_as_percent_of_their_mean_size": 8.1}, "rev-vdW-DF2 against r²SCAN+rVV10": {"on_each_member's_sign": {"agree": 1, "disagree": 1}, "on_each_pair's_order": {"agree": 1, "disagree": 0}, "mean_difference": -0.215, "mean_absolute_difference_as_percent_of_the_mean_size": 116.2, "mean_absolute_difference_in_changes_between_members_as_percent_of_their_mean_size": 2.7}, "RPBE against r²SCAN+rVV10": {"on_each_member's_sign": {"agree": 1, "disagree": 1}, "on_each_pair's_order": {"agree": 1, "disagree": 0}, "mean_difference": -0.245, "mean_absolute_difference_as_percent_of_the_mean_size": 132.4, "mean_absolute_difference_in_changes_between_members_as_percent_of_their_mean_size": 8.1}}}]}